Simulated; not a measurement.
{"formula": "Mn2GaCr3O8", "space_group": "R-3m", "property": "refractive index and optical absorption", "method": {"name": "r²SCAN+U by independent particles, moved to HSE06's gap, without excitons, local fields, phonons or spin–orbit coupling", "program": "dft", "known_error": "We have no test on magnets, and in our tests on 54 other crystals with direct gaps over 1.2 eV, it missed the refractive index measured below the gap by 3% on average."}, "notes": ["In a magnet one shift for all transitions is crude, and those within an ion's own shell, which colour many such crystals, are missing.", "The onsets share the error of HSE06's gap. In our tests on 44 magnetic insulators of 3d metals, HSE06 missed the measured gap, mostly an edge of absorption, by 0.7 eV on average, and was usually too wide.", "Coordinates of k are in the reciprocal axes of the conventional cell.", "The remaining notes are on the crystal's structure and ground state.", "In our tests on oxides, the gap in r²SCAN with a U missed measured ones by 0.5 eV on average, and was about as often too wide as too narrow.", "r²SCAN+U can choose the wrong magnetic order, or give one to a crystal that really has none."], "caution": "The crystal's structure or ground state is in some doubt; see the notes after the results.", "values": {"refractive_index_at_long_wavelengths": 2.06, "electronic_permittivity": 4.26, "refractive_index_at_589_nm": 2.12, "refractive_index_at_589_nm_by_polarisation": {"across c": 2.12, "along c": 2.11}, "birefringence_at_long_wavelengths": 0.012, "birefringence_at_589_nm": 0.013, "abbe_number": 28, "onset_of_direct_absorption_at_1_per_μm_eV": 4.17, "onset_above_band_gap_eV": 0.3, "onset_of_direct_absorption_at_10_per_μm_eV": 4.7, "direct_absorption_at_589_nm_per_μm": 0, "efficiency_of_an_ideal_solar_cell_0.5_μm_thick_by_direct_absorption_percent": 0.0}, "structure": {"cell": {"a": 5.988, "c": 14.586}, "sites": [["Mn", "6c", 0, 0, 0.3755], ["Ga", "3a", 0, 0, 0], ["Cr", "9d", 0.5, 0, 0.5], ["O", "6c", 0, 0, 0.2358], ["O", "18h", 0.1475, 0.8525, 0.0877]], "relaxed_in": "r²SCAN+U (U = 1.7 eV on Mn and 1 eV on Cr)", "starting_structure": "a guess, made by putting other elements into another crystal's structure, and relaxing or resizing it with learned potentials"}, "ground_state": {"method": "r²SCAN+U", "program": "dft", "energy_above_hull_meV_per_atom": 1, "magnetic_order": "ferrimagnetic"}, "notes_on_the_results": {"notes": ["Every transition is moved up by 0.95 eV, which makes the least direct gap 3.94 eV, as in HSE06. The band gap in HSE06 is 3.86 eV, and without a phonon or the flip of a spin nothing is absorbed between the two.", "The transition across r²SCAN+U's least direct gap, at the zone-boundary point k = (0, 0.5, 1), is forbidden or nearly so: its Kane energy 2|p|²/m is under 0.01 eV. The first transition at that point whose mean Kane energy is 1 eV or more lies 1.67 eV higher.", "Up to 11 eV, the mean ε₂, smoothed, has peaks of 6.4 at 7.1 eV and 5.3 at 8.9 eV.", "The remaining notes are on the crystal's structure and ground state.", "In rougher runs, whose k-points may differ, another magnetic order has nearly the lowest one's energy, and a gap in r²SCAN+U that is about 0.3 eV wider."]}, "run_times": {"this_property": ["HSE06 single point (14 atoms, 4×4×4 k-mesh, spin-polarised): 42 s on 16 vCPUs (AMD EPYC).", "r²SCAN+U single point with independent-particle optics, 2 runs (14 atoms, 400 k-points, spin-polarised): 35 s (1 k-point for the optics, 46 empty bands) and 4.9 min (62 empty bands) on 16 vCPUs (AMD EPYC).", "Together these used 99 vCPU-minutes."]}}